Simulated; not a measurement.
{"formula": "Sc6Sn2As", "space_group": "P-62m", "property": "plasma frequency and Fermi velocity", "method": {"name": "r²SCAN", "program": "The DFT code and BoltzTraP2 26.3.1", "known_error": "In our tests on 28 metals, its plasma frequencies missed the measured ones by 13% in the median and were mostly too high, most of all in the magnets Fe and FeSn, at 1.7 and 2.6 times the measured."}, "notes": ["BoltzTraP2 interpolated the bands from 108 irreducible k-points. The sums over the Fermi surface are at 300 K, without spin–orbit coupling. The plasma frequency is Drude's, unscreened. All electrons are taken to have one mean free path λ, which isn't calculated. Correlations that make electrons heavier are left out.", "These are the figures of the magnetic order that is given, and can change much with that order.", "The remaining notes are on the crystal's structure and ground state.", "r²SCAN can give a metal moments that are too large, or that the real one lacks, and can choose the wrong order."], "values": {"plasma_frequency_eV": 2.16, "rms_fermi_velocity_1e5_m_per_s": 2.12, "resistivity_times_mean_free_path_1e-16_ohm_m2": 25.1, "lowest_plasma_frequency_eV": 1.7, "highest_plasma_frequency_eV": 2.87, "resistivity_times_mean_free_path_along_best_axis_1e-16_ohm_m2": 15.2, "resistivity_times_mean_free_path_along_worst_axis_1e-16_ohm_m2": 37.2, "spin_polarisation_of_current_percent": 31}, "structure": {"cell": {"a": 7.709, "c": 3.916}, "sites": [["Sc", "3f", 0.2498, 0, 0], ["Sc", "3g", 0.6011, 0, 0.5], ["Sn", "2c", "1/3", "2/3", 0], ["As", "1b", 0, 0, 0.5]], "relaxed_in": "r²SCAN", "starting_structure": "a calculated one from the Alexandria database"}, "ground_state": {"method": "r²SCAN", "program": "dft", "energy_above_hull_meV_per_atom": 29, "magnetic_order": "ferromagnetic"}, "notes_on_the_results": {"notes": ["The plasma frequency is 1.70 eV in the ab plane and 2.87 along c, with a root mean square of 2.16.", "The resistivity times λ is 37.2 × 10⁻¹⁶ Ω m² in the ab plane and 15.2 along c, with a harmonic mean of 25.1.", "The mean plasma frequency is 1.75 eV for the majority spin and 1.27 eV for the minority spin, which add in squares. In these sums the two spins have 0.25 and 0.64 states per eV and atom, with root-mean-square velocities of 3.21 and 1.47 × 10⁵ m/s. With one relaxation time, the current's spin polarisation is 31%, in favour of the majority spin."]}, "run_times": {"this_property": ["r²SCAN single point with band energies, 3 runs (9 atoms, 624 k-points, spin-polarised): from 27 s (bands at 49 k-points) to 50 s (bands at 320 k-points) on 16 vCPUs (AMD EPYC), summing to 1.9 min.", "BoltzTraP2, band interpolation and Boltzmann transport, 2 runs (9 atoms, 16 bands): 3 s (108 irreducible k-points) and 4 s (49 irreducible k-points) on 4 vCPUs (AMD EPYC).", "Together these used 30 vCPU-minutes."]}}